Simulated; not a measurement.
{"formula": "Na4ZrMo4O16", "space_group": "I4_1/a", "property": "effective masses", "method": {"name": "r²SCAN without spin–orbit coupling or phonons, as the bare bands' conductivity masses, averaged over each edge's carriers at 300 K", "program": "The DFT code and BoltzTraP2 26.3.1"}, "notes": ["A carrier's mass is the harmonic mean over directions.", "The distance to the next band is the least at one k-point, among the states within 0.1 eV of the edge.", "The remaining notes are on the crystal's structure and ground state.", "In a wide-gap oxide of Ti, V, Nb, Ta, Mo or W, the gap in r²SCAN is typically 0 to 15% below the measured edge of absorption, by our tests."], "caution": "Some of these results are doubtful; see the notes after them.", "values": {"electron_mass_mₑ": 5.5, "electron_masses_by_direction_mₑ": {"in the ab plane": 4.6, "along c": 9.0}, "electron_density_of_states_mass_mₑ": 5.0, "effective_density_of_conduction_states_at_300_K_per_cm3": 2.8e+20, "conduction_bottom_at": "Γ", "distance_to_the_next_conduction_band_eV": 0.0, "hole_mass_mₑ": 17, "hole_masses_by_direction_mₑ": {"in the ab plane": 14, "along c": 27}, "hole_density_of_states_mass_mₑ": 17, "effective_density_of_valence_states_at_300_K_per_cm3": 1.8e+21, "valence_top_at": "Γ", "distance_to_the_next_valence_band_eV": 0.0}, "structure": {"origin_choice": 2, "cell": {"a": 11.076, "c": 11.565}, "sites": [["Na", "16f", 0.1132, 0.0256, 0.347], ["Zr", "4a", 0, 0.25, 0.125], ["Mo", "16f", 0.0861, 0.0698, 0.876], ["O", "16f", 0.0442, 0.3997, 0.799], ["O", "16f", 0.0575, 0.3617, 0.2743], ["O", "16f", 0.0793, 0.4198, 0.0576], ["O", "16f", 0.1751, 0.4569, 0.4699]], "relaxed_in": "r²SCAN", "starting_structure": "a measured one from the Crystallography Open Database"}, "ground_state": {"method": "r²SCAN", "program": "dft", "energy_above_hull_meV_per_atom": 0, "magnetic_order": "none"}, "notes_on_the_results": {"notes": ["Two bands meet at the valence top, to within 5 meV."], "on_the_method": {"known_error": "We have no test on bands as narrow as its electrons' and holes', whose masses depend strongly on the functional, and whose real carriers often hop as small polarons."}}, "run_times": {"this_property": ["r²SCAN single point with band energies, 5 runs (50 atoms, 16 k-points): from 14 s (bands at 14 k-points) to 3.7 min (bands at 320 k-points) on 16 vCPUs (AMD EPYC), summing to 8.3 min.", "r²SCAN single point with band energies (50 atoms, 16 k-points, bands at 1 k-point): 15 s on 4 vCPUs (AMD EPYC).", "BoltzTraP2, band interpolation and Boltzmann transport (50 atoms, 21 bands, 166 irreducible k-points): 6 s on 4 vCPUs (AMD EPYC).", "Together these used 2.2 vCPU-hours."]}}